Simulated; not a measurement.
{"formula": "Ca3AsN", "space_group": "Pnma", "property": "point defect", "of": {"defect": "interstitial Ca"}, "method": {"name": "HSE06 supercell at one k-point, with the atoms held where r²SCAN left them after a search in PBEsol, and corrected for its size", "program": "VASP 6.6.1, with our DFT code for the band gap and the permittivities, and pydefect 0.10.1 for the correction"}, "notes": ["Charges from +2 to 0 were calculated, in a supercell of 60 atoms whose images lie 9.5 Å apart. There, at one mean-value k-point, away from Γ, VASP relaxed six defect structures with PBEsol, and then, with r²SCAN, the best at each charge that the defect held. A relaxation stops, often at its first step in the second functional, once it is predicted to gain under 4 meV more in the first or 8 meV in the second, and that gain is counted. One that runs out of steps may have up to 50 meV left. The size correction (after Kumagai and Oba) uses a static permittivity of 23 to 26 by axis.", "Only its likeliest places were calculated, so a lower one may have been missed. Only the nearest neighbours are listed, so longer bonds may be left out.", "A shallow level's depth isn't the hybrid's own, since the model takes its mass and permittivity from the study in r²SCAN.", "The remaining notes are on the crystal's structure and ground state.", "The gap in r²SCAN is typically 20 to 30% too narrow, by our tests."], "caution": "Some of these results are doubtful; see the notes after them.", "structure": {"cell": {"a": 6.699, "b": 9.502, "c": 6.701}, "sites": [["Ca", "4c", 0.0062, 0.25, 0.0396], ["Ca", "8d", 0.2186, 0.0204, 0.7186], ["As", "4c", 0.4834, 0.25, -0.0019], ["N", "4a", 0, 0, 0]], "relaxed_in": "r²SCAN", "starting_structure": "a measured one from the Crystallography Open Database"}, "values": {"host_band_gap_eV": 1.7, "stable_charges": [2, 1, 0], "further_charges_may_be_stable": true, "transition_levels": [{"charges": "+2/+1", "above_valence_band_eV": 1.67, "below_conduction_band_eV": 0.04, "kind": "shallow donor"}, {"charges": "+1/0", "above_valence_band_eV": 1.7, "below_conduction_band_eV": 0.0, "kind": "shallow donor"}]}, "ground_state": {"method": "r²SCAN", "program": "our DFT code", "energy_above_hull_meV_per_atom": 0, "magnetic_order": "none"}, "notes_on_the_results": {"notes": ["VASP then ran HSE06 on two of the defect's structures and on the perfect cell, with the atoms held. Those are the states that were stable in r²SCAN or might become so, and the hybrid hasn't tested any other charge. The valence-band top is the perfect cell's highest level, moved by r²SCAN's step from its k-point to the true top, and the gap of 1.7 eV is HSE06's by our DFT code.", "As the Fermi level rises through the gap, the defect's charge goes from +2 to +1, then 0. (+2/+1) is shallow: no deeper state of its electron was found, and a hydrogen-like model with a calculated band mass of 0.41 free-electron masses binds it by roughly 0.037 eV. (+1/0) is shallow: no deeper state of its electron was found, and a hydrogen-like model with a calculated band mass of 0.41 free-electron masses binds it by under 0.01 eV. No negative state was found to be stable in the gap.", "Counting from the valence-band top, the study from r²SCAN's energies, in the same gap, has (+2/+1) shallow, about 0.037 eV from the conduction-band bottom by a hydrogen-like model; (+1/0) shallow, under 0.01 eV from the conduction-band bottom by a hydrogen-like model.", "At a charge of +2, it has 2 N at 2.37 to 2.42 Å, 1 Ca at 2.70 Å and 2 As at 2.81 Å, and one Ca atom has moved 1.1 Å away from it.", "In HSE06 some of the charge is in a band at a charge of +1, so that state is left out.", "No run was made at a negative charge, since the search stops where PBEsol shows no level of the defect's own for more electrons, so such a state isn't ruled out.", "These further numbers aren't settled. A state at a charge of +1 isn't counted, since some of the charge is in a band. If it is counted, then by HSE06's own states, at +2 and +1, (+2/+1) lies 0.04 eV inside the conduction band. The energy of so spread an electron depends on the cell. At its one k-point, the perfect crystal's lowest empty level lies 0.38 eV above the conduction-band bottom, and the electron gains up to 0.10 eV by exchange with itself."], "on_the_method": {"known_error": "This sort of defect wasn't checked systematically, but donors' levels deeper than 0.1 eV were 0.3 eV from measured ones on average, and anion vacancies' 0.5 eV."}}, "run_times": {"this_property": ["Our DFT code, r²SCAN single point (20 atoms, 24 k-points): 12 s on 4 vCPUs (Intel Xeon).", "Our DFT code, HSE06 single point (20 atoms, 32 k-points): 69 s on 32 vCPUs (Intel Xeon).", "Our DFT code, r²SCAN single point with band energies (20 atoms, 54 k-points, bands at 4 k-points): 23 s on 4 vCPUs (Intel Xeon).", "Our DFT code, r²SCAN DFPT Γ-point phonons, permittivity and Born charges with their ground state (20 atoms, 72 k-points, further k-points of its own for the field's response): 3.4 min on 16 vCPUs (AMD EPYC).", "pydefect, finite-size charge corrections, 7 runs: 2 to 3 s each on 4 vCPUs (AMD EPYC), summing to 17 s.", "Its runs, timed or not, include those on the perfect crystal, and the semilocal search for the defect's structures."]}}